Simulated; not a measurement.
{"formula": "SrBiO2F", "space_group": "P2_1/m", "property": "phonon spectrum", "method": {"name": "harmonic phonons by finite displacements in r²SCAN", "program": "The DFT code for the forces and phonopy 4.13 for the interpolation, with our own scripts for the force constants and sums", "known_error": "In our tests of r²SCAN on insulators without moments, the highest optical frequency at Γ, without any longitudinal shift, was typically 1.3% from the measured one (91 crystals) and the entropy at 298 K 1.2% (62), with nine in ten within about 6 and 4%, but one soft polar mode was 30% too low."}, "notes": ["The force constants are from frozen waves at 12 distinct wavevectors, on a superlattice that is at least 12 Å across.", "The LO–TO splitting is from Born charges and ε∞ found by perturbation theory with r²SCAN.", "The optical frequencies at Γ are without the shift of the longitudinal modes.", "The sums over the modes are given whether or not the crystal survives to each temperature, and leave out anharmonicity and thermal expansion.", "An instability between the calculated wavevectors could be missed, as could a weak one to a uniform strain.", "The Debye temperature is that of a Debye spectrum with the same mean frequency, and can lie far from the usual one, which rests on the sound waves.", "The dispersion's lines are in the reciprocal axes of the conventional cell, and run from Γ up to the wave that doubles the primitive cell. A point with * is interpolated, which is least sure for the lowest branches, and can make a real mode imaginary. At ζ = 0 the longitudinal modes have their shift for that direction.", "Wavevectors q are in the reciprocal axes of the conventional cell.", "The vibrations are calculated without spin–orbit coupling, which can shift them with such heavy atoms.", "The remaining notes are on the crystal's structure and ground state.", "With spin–orbit coupling a gap in r²SCAN is usually too narrow, so it needn't be nearer the real one than the gap without."], "values": {"has_imaginary_modes": false, "highest_frequency_cm-1": 648, "optical_frequencies_at_gamma_cm-1": [55, 73, 76, 82, 110, 123, 128, 158, 160, 175, 182, 196, 199, 229, 232, 261, 272, 273, 294, 316, 360, 362, 448, 484, 555, 579, 626], "highest_longitudinal_frequency_at_gamma_cm-1": 648, "frequencies_at_zone_boundary_cm-1": {"q = (0, 0, 1/2)": [28, 30, 40, 59, 74, 78, 90, 115, 121, 127, 156, 161, 190, 196, 196, 212, 235, 250, 252, 261, 277, 310, 335, 345, 362, 479, 485, 555, 628, 646], "q = (1/2, 0, 0)": [29, 34, 42, 74, 79, 93, 99, 100, 129, 140, 140, 155, 162, 189, 195, 199, 229, 241, 269, 275, 281, 315, 316, 361, 381, 471, 481, 554, 605, 624], "q = (1/2, 0, 1/2)": [32, 41, 54, 59, 76, 97, 98, 104, 128, 129, 146, 162, 164, 178, 181, 195, 229, 232, 264, 278, 280, 311, 334, 363, 363, 482, 529, 554, 586, 622], "q = (1/2, 1/2, 0)": [66, 66, 80, 80, 103, 103, 111, 111, 154, 154, 160, 160, 179, 179, 198, 198, 214, 214, 257, 257, 271, 271, 349, 349, 401, 401, 537, 537, 613, 613], "q = (1/2, 1/2, 1/2)": [66, 66, 79, 79, 107, 107, 116, 116, 145, 145, 155, 155, 185, 185, 198, 198, 204, 204, 264, 264, 288, 288, 328, 328, 400, 400, 540, 540, 614, 614], "q = (0, 1/2, 1/2)": [70, 70, 83, 83, 110, 110, 128, 128, 145, 145, 163, 163, 170, 170, 192, 192, 223, 223, 259, 259, 283, 283, 331, 331, 400, 400, 541, 541, 615, 615], "q = (0, 1/2, 0)": [72, 72, 82, 82, 111, 111, 131, 131, 142, 142, 158, 158, 173, 173, 193, 193, 214, 214, 259, 259, 272, 272, 350, 350, 402, 402, 538, 538, 612, 612]}, "dispersion_cm-1": {"(ζ, 0, 0)": {"ζ = 0": [0, 0, 0, 56, 73, 76, 82, 110, 123, 129, 158, 160, 175, 196, 199, 201, 232, 244, 261, 273, 294, 301, 316, 360, 368, 466, 484, 555, 605, 626], "ζ = 1/4*": [14, 24, 31, 67, 78, 86, 90, 103, 116, 134, 156, 161, 178, 182, 196, 202, 231, 239, 266, 274, 287, 309, 316, 360, 375, 465, 486, 554, 605, 625], "ζ = 1/2": [29, 34, 42, 74, 79, 93, 99, 100, 129, 140, 140, 155, 162, 189, 195, 199, 229, 241, 269, 275, 281, 315, 316, 361, 381, 471, 481, 554, 605, 624]}, "(0, ζ, 0)": {"ζ = 0": [0, 0, 0, 55, 73, 78, 82, 110, 123, 128, 158, 167, 175, 182, 196, 199, 229, 232, 261, 272, 294, 316, 343, 363, 448, 484, 515, 555, 579, 626], "ζ = 1/4": [35, 48, 62, 82, 83, 102, 111, 112, 127, 150, 154, 165, 166, 179, 196, 204, 205, 223, 261, 264, 282, 292, 366, 368, 399, 443, 529, 543, 605, 617], "ζ = 1/2": [72, 72, 82, 82, 111, 111, 131, 131, 142, 142, 158, 158, 173, 173, 193, 193, 214, 214, 259, 259, 272, 272, 350, 350, 402, 402, 538, 538, 612, 612]}, "(0, 0, ζ)": {"ζ = 0": [0, 0, 0, 56, 73, 76, 82, 110, 123, 128, 158, 160, 175, 196, 199, 220, 232, 254, 261, 273, 283, 294, 316, 360, 363, 478, 484, 555, 626, 648], "ζ = 1/4*": [13, 25, 36, 49, 68, 85, 87, 112, 122, 126, 157, 161, 183, 196, 197, 218, 233, 252, 261, 264, 275, 313, 316, 357, 361, 478, 485, 555, 627, 647], "ζ = 1/2": [28, 30, 40, 59, 74, 78, 90, 115, 121, 127, 156, 161, 190, 196, 196, 212, 235, 250, 252, 261, 277, 310, 335, 345, 362, 479, 485, 555, 628, 646]}}, "density_of_states": {"bin_width_cm-1": 40, "percent_of_modes": [3, 10, 13, 13, 14, 8, 9, 5, 4, 4, 3, 1, 2, 3, 2, 6, 0]}, "mean_frequency_cm-1": 245, "mean_frequency_by_element_cm-1": {"Sr": 139, "Bi": 115, "O": 383, "F": 204}, "debye_temperature_of_the_mean_frequency_K": 470, "widest_gap_cm-1": 0, "zero_point_energy_meV_per_atom": 45.5, "vibrational_free_energy_meV_per_atom": {"50 K": 45, "100 K": 42, "200 K": 26, "298 K": 0, "600 K": -117, "1000 K": -331}, "vibrational_entropy_J_per_K_mol_atoms": {"50 K": 3.4, "100 K": 9.7, "200 K": 20.6, "298 K": 28.7, "600 K": 44.8, "1000 K": 57.2}, "isochoric_heat_capacity_J_per_K_mol_atoms": {"50 K": 5.9, "100 K": 12.4, "200 K": 18.9, "298 K": 21.6, "600 K": 24.0, "1000 K": 24.6}, "isochoric_specific_heat_at_298_K_J_per_g_K": 0.311, "mean_on_site_force_constant_N_per_m": {"Sr": 119, "Bi": 277, "O": 161, "F": 51}, "rms_displacement_along_one_axis_at_298_K_Å": {"Sr": 0.098, "Bi": 0.101, "O": 0.117, "F": 0.128}, "rms_displacement_along_one_axis_at_0_K_Å": {"Sr": 0.041, "Bi": 0.033, "O": 0.062, "F": 0.07}, "rms_displacement_by_axis_at_298_K_Å": {"Sr": {"a": 0.097, "b": 0.088, "c": 0.099}, "Bi": {"a": 0.111, "b": 0.093, "c": 0.095}, "O": {"a": 0.129, "b": 0.093, "c": 0.106}, "F": {"a": 0.116, "b": 0.128, "c": 0.132}}}, "structure": {"cell": {"a": 6.468, "b": 4.128, "c": 8.059, "beta": 118.51}, "sites": [["Sr", "2e", 0.2168, 0.25, 0.4605], ["Bi", "2e", 0.203, 0.25, 0.9613], ["O", "2e", 0.0338, 0.25, 0.672], ["O", "2e", 0.9486, 0.25, 0.0691], ["F", "2e", 0.5304, 0.25, 0.3745]], "relaxed_in": "r²SCAN", "starting_structure": "a calculated one from the Open Quantum Materials Database"}, "ground_state": {"method": "r²SCAN", "program": "dft", "energy_above_hull_meV_per_atom": 43, "magnetic_order": "none"}, "notes_on_the_results": {"notes": ["The zone's boundary is listed only where a wave doubles the cell. The softest mode there has 55% of its kinetic energy on Sr, 23% on Bi, 11% on F and 10% on O.", "The spectrum has no gap wider than 6 cm⁻¹.", "The remaining notes are on the crystal's structure and ground state.", "Without spin–orbit coupling, a wide gap in r²SCAN of an oxide of Bi is typically within about 10% of the measured edge of absorption."]}, "run_times": {"this_property": ["r²SCAN single point, 21 runs (10 atoms, 96 k-points): 16 to 26 s each on 4 vCPUs, summing to 6.6 min.", "r²SCAN single point, 94 runs: from 7 s (20 atoms, 48 k-points) to 51 s (40 atoms, 24 k-points) on 16 vCPUs, summing to 27 min.", "r²SCAN DFPT permittivity and Born charges with their ground state (10 atoms, 48 k-points, further k-points of its own for the field's response): 12 s on 16 vCPUs (Intel Xeon).", "phonopy, phonon spectrum and thermal properties from given force constants (10 atoms): 2 s on 4 vCPUs (Intel Xeon).", "phonopy, phonon density of states from given force constants (10 atoms): 2 s on 4 vCPUs (Intel Xeon).", "phonopy, phonon dispersion from given force constants (10 atoms): 2 s on 4 vCPUs (Intel Xeon).", "Together these used 7.6 vCPU-hours."]}}